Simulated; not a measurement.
{"fragment": "H2", "formula": "H2", "covered_by": "I*, 4 in the cell, or 2.9 a nm²", "face": "Al₃Ta(110)", "about": "Part of a network of reactions for the thermal atomic layer deposition of Al3Ta on itself. The slab was cut from the crystal at rev-vdW-DF2's lattice (a = 3.846, c = 8.550 Å), and is 8.1 Å thick, with its lowest 57% of atoms held and Al outermost. In rev-vdW-DF2 it had the lowest surface energy of 23 endings of 9 low-index faces that aren't polar, each in its smallest cell, at chemical potentials midway between those of the film's equilibria with its two neighbouring solids. In rev-vdW-DF2's tests of this slab with Cl, CO and an adatom, a finer k-mesh than the energies' moved an energy of adsorption by up to 0.01 eV (0.7%), a wider cell (where the site was the same) by 0.01 eV (0.6%), and more held layers by 0.04 eV (2.3%), where the percentages are of those energies' mean size.", "method": "Plane-wave PAW DFT in our DFT code. rev-vdW-DF2 made the structures and vibrations, from starts that learned potentials proposed, and r²SCAN+rVV10, optB88-vdW and RPBE are single points on those structures. optB88-vdW is close kin to rev-vdW-DF2, so their agreement shows little. RPBE has no dispersion, so it binds large fragments too weakly, to the slab and to each other. A star marks what is adsorbed. Energies are electronic, with no zero-point energy unless they say so. PET-MAD ran with D3 dispersion. The slab is Al66Ta18, with its lowest 48 atoms held, in a cell of 1.40 nm² by 25 Å, with a dipole correction. Its k-mesh is 2×2 shifted for structures and 3×3 for energies, which are extrapolated from a Gaussian smearing of 0.2 eV. Each energy had a search for lower electronic states. rev-vdW-DF2's also tested for a magnet, and the other methods have spin only where it found one. In a bond or a structure the slab's atoms are marked (s) and the layer's (l), and z is from the slab's highest atom under the layer alone. Atoms count as bonded within 1.22 times the sum of their covalent radii plus 0.1 Å, and hollows of different stacking aren't told apart. Wavenumbers are with the slab held still, so by the reduced mass the stretch of a bond to one of its atoms is too low, by up to about half where that atom is much the lighter. The layer is held still too, so the stretch of a heavy atom's bond to one of its light atoms can be several times too low. The layer's copies are spectators, and whatever the equation names is added to them. Every structure has that same count, which stay whole on the slab but are arranged anew, and its energy is taken against the layer alone, as its own search arranged it, which needn't be the lowest way. What is added can squeeze the spectators into the rest of a small cell, which can cost more than on a wide face at this coverage. Only a metal atom that is added, bare or in a complex, may bond to spectators, and not if one of its ligands is their like. Any other bond to one counts as another species, and so as another step. Whether such a layer would form, or last at a process's temperature, isn't tested here.", "the_layer_alone_in_rev-vdW-DF2": {"copies_by_their_bonds": {"I to 2 Al": 4}}, "known_errors": ["Against 9 binding energies of H, O and small molecules on Ru, Rh and Ir, derived from measurements, the mean absolute error was 0.33 eV (29% of the mean size) in rev-vdW-DF2, 0.49 (43%) in r²SCAN+rVV10, 0.33 (29%) in optB88-vdW and 0.29 (25%) in RPBE. In rev-vdW-DF2, all of them were too strong. RPBE's error is mostly that of NH₃ and two alkanes, which it binds too weakly or not at all. In rev-vdW-DF2, 7 differences between them of over 0.2 eV (0.61 on average) were 25% off, and 100% had the right sign. So rev-vdW-DF2 missed our pass mark (0.2 eV and 25%, with differences under 50% off and 85% right in sign). Trends between faces are barely tested. No measured case had a halogen, a precursor or a large ligand, or was on Mo or a compound.", "That check is of clean faces. Among spectators only two values were checked, water's binding among O on Ru and CO's barrier to burning among O on Rh (with 0.44 of a layer, against the measured 0.5), and the mean absolute error was 0.18 eV (20% of the mean size) in rev-vdW-DF2, 0.33 (37%) in r²SCAN+rVV10, 0.18 (21%) in optB88-vdW and 0.27 (30%) in RPBE. These are too few for a pass.", "A lower arrangement may exist. A fragment that is no step's reactant has seldom had such a start.", "Of 161 random states and tops on covered faces, a search twice as long from another seed found one lower by over 0.1 eV for 29 (18%), by 1.12 eV at most, and only a higher one for 25. It found one for 1 of the 2 that had none.", "In 14 random cases with no spin in the narrower cells, VASP's r²SCAN+rVV10 gave the saddles' heights over their two ends within 0.008 eV of this program's on average (1.0% of their mean size), and 0.04 eV at worst."], "search": "The learned potential PET-MAD relaxed 56 starts, and then 32 changes to the lowest. The starts brought the free molecule down onto the layer or into a hole in it, or took its poses from the clean face, so a lower form may lie behind a barrier. Some were set aside, as it left the surface (10 starts). Another learned potential relaxed the lowest again. DFT relaxed 5 of the proposed structures.", "reaction": "H2(g) → H2*", "its_energy_eV": {"covered": {"rev-vdW-DF2": -0.07, "r²SCAN+rVV10": -0.05, "optB88-vdW": -0.08, "RPBE": 0.03, "range": "0.11 eV, of values near zero (0.03 eV without RPBE)", "signs": "too near zero to tell"}, "clean": {"rev-vdW-DF2": -0.06, "r²SCAN+rVV10": -0.05, "optB88-vdW": -0.07, "RPBE": 0.01}}, "rise_from_the_clean_face_eV": {"rev-vdW-DF2": -0.01, "r²SCAN+rVV10": 0.0, "optB88-vdW": -0.01, "RPBE": 0.01, "range": "0.02 eV, of values near zero (0.01 eV without RPBE)", "signs": "too near zero to tell"}, "in_rev-vdW-DF2": {"bonded": "it lies clear of the slab", "bonded_on_the_clean_face": "no bond to the slab", "bonds_to_the_slab_Å": "none, and the nearest contact is 3.69 Å", "own_bonds_Å": {"H1–H2": 0.75}, "bader_charge_e": -0.02, "bader_charges_e": {"H1": -0.01, "H2": -0.01}, "work_function_eV": {"the_layer_alone": 4.75, "with_it": 4.74}, "wavenumbers_cm-1": "58 112 129 139 162 4268", "to_the_nearest_spectators_Å": ["H2–I(l) 3.62", "H1–I(l) 3.70", "H1–I(l) 5.96"], "structure_Å": "H1 0.00 0.00 3.09; H2 -0.75 -0.08 3.06; I(l) -3.10 -2.76 2.42; I(l) 2.38 -2.76 2.42; I(l) -0.36 5.92 2.42"}, "run_times": ["a search for a fragment's layers with the learned potential PET-MAD (102 atoms): 1,970 s on 16 vCPUs (AMD EPYC).", "anneals by molecular dynamics, and relaxations with a learned potential, and not DFT (88 atoms): 87 s on one shared H100.", "relaxations with a learned potential, and not DFT, 2 runs (88 to 90 atoms): 1 s each on one shared H100.", "rev-vdW-DF2 relaxation of a slab in our DFT code, 9 runs (88 to 90 atoms): 58 to 476 s each on 16 vCPUs (AMD EPYC, Intel Xeon).", "rev-vdW-DF2 single point on a slab in our DFT code, with a search for lower electronic states, 3 runs (88 to 90 atoms): 101 to 462 s each on 16 vCPUs (AMD EPYC, Intel Xeon).", "a search for a fragment's poses with the learned potential PET-MAD (86 atoms): 102 s on 16 vCPUs (AMD EPYC).", "a search for a fragment's poses among spectators with the learned potential PET-MAD (90 atoms): 159 s on 16 vCPUs (Intel Xeon).", "r²SCAN+rVV10 single point on a slab in our DFT code, with a search for lower electronic states, 2 runs (88 to 90 atoms): 129 to 188 s each on 16 vCPUs (AMD EPYC).", "optB88-vdW single point on a slab in our DFT code, with a search for lower electronic states, 2 runs (88 to 90 atoms): 77 to 81 s each on 16 vCPUs (AMD EPYC, Intel Xeon).", "RPBE single point on a slab in our DFT code, with a search for lower electronic states, 2 runs (88 to 90 atoms): 53 to 134 s each on 16 vCPUs (AMD EPYC, Intel Xeon).", "rev-vdW-DF2 force constants of an adsorbate by finite differences in our DFT code (90 atoms): 349 s on 16 vCPUs (Intel Xeon)."]}